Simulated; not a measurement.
{"formula": "LiTlTcF6", "space_group": "P-31c", "property": "refractive index and optical absorption", "method": {"name": "r²SCAN by independent particles, moved to HSE06's gap, without excitons, local fields, phonons or spin–orbit coupling", "program": "dft", "known_error": "We have no test on magnets, and in our tests on 54 other crystals with direct gaps over 1.2 eV, it missed the refractive index measured below the gap by 3% on average."}, "notes": ["In a magnet one shift for all transitions is crude, and those within an ion's own shell, which colour many such crystals, are missing. With Tl, spin–orbit coupling could lower the edge by anything from almost nothing to about 1.2 eV, and no value from this spectrum is corrected for that. If p, d or f levels of Tl form a band edge, spin–orbit coupling mixes them, which can brighten a weak or forbidden transition, though not one that parity forbids.", "Spin–orbit coupling, which is left out, may change the gap and this spectrum.", "The onsets share the error of HSE06's gap. In our one test on a magnet of a 4d or 5d metal HSE06's gap was about 2 eV wider than the measured one, and in 44 magnetic insulators of 3d metals it missed by 0.7 eV on average.", "Coordinates of k are in the reciprocal axes of the conventional cell.", "The remaining notes are on the crystal's structure and ground state.", "r²SCAN can choose the wrong magnetic order, or give one to a crystal that really has none."], "caution": "The crystal's structure or ground state is in some doubt; see the notes after the results.", "values": {"refractive_index_at_long_wavelengths": 1.61, "electronic_permittivity": 2.58, "refractive_index_at_589_nm": 1.63, "birefringence_at_long_wavelengths": 0.005, "birefringence_at_589_nm": 0.006, "abbe_number": 40, "onset_of_direct_absorption_at_1_per_μm_eV": 4.26, "onset_above_band_gap_eV": 0.0, "onset_of_direct_absorption_at_10_per_μm_eV": 5.68, "direct_absorption_at_589_nm_per_μm": 0, "efficiency_of_an_ideal_solar_cell_0.5_μm_thick_by_direct_absorption_percent": 0.0}, "structure": {"cell": {"a": 5.264, "c": 12.287}, "sites": [["Li", "2c", "1/3", "2/3", 0.25], ["Tl", "2b", 0, 0, 0], ["Tc", "2d", "2/3", "1/3", 0.25], ["F", "12i", 0.014, 0.3747, 0.6616]], "relaxed_in": "r²SCAN", "starting_structure": "a calculated one from the Alexandria database"}, "ground_state": {"method": "r²SCAN", "program": "dft", "energy_above_hull_meV_per_atom": 27, "magnetic_order": "antiferromagnetic", "kind_of_order_is_decided_in_this_method": false}, "notes_on_the_results": {"notes": ["Every transition is moved up by 1.46 eV, which makes the least direct gap 4.26 eV, as in HSE06. That is also its band gap, to within 0.02 eV.", "The transition across r²SCAN's least direct gap, at a point near k = (0.66, −0.33, 0.09), is weak: its Kane energy 2|p|²/m is 0.03 eV, as a mean over polarisations (0.04 across c and 0.00 along c). That is summed over the 2 transitions within about 0.03 eV of the lowest. No transition at that point up to 3.0 eV higher has a mean Kane energy of 1 eV.", "The polarisations' onsets lie close together: their spread, from where one reaches 1 per μm to where all do, is 0.01 eV.", "Up to 11 eV, the mean ε₂, smoothed by 0.1 eV, has 5 peaks, of which the lowest in energy and the most prominent are 1.1 at 5.8 eV, 4.0 at 7.8 eV, 3.9 at 9.3 eV and 4.6 at 10.0 eV.", "The remaining notes are on the crystal's structure and ground state.", "The magnetic order is undecided, since the lowest states are too close to rank with confidence.", "The gap depends on the order: in r²SCAN and on the same k-points, another state, with a net moment of 3.0 μB per formula unit, has a gap that is 0.16 eV narrower.", "Without a U, the gap in r²SCAN of a compound with moments on an open d shell can be several times too narrow."]}, "run_times": {"this_property": ["HSE06 single point with band energies (18 atoms, 32 k-points, bands at 2 k-points, spin-polarised): 2.6 min on 16 vCPUs (AMD EPYC).", "r²SCAN single point with independent-particle optics (18 atoms, 147 k-points, 144 bands, k·p interpolation between the k-points, spin-polarised): 24 s on 16 vCPUs (AMD EPYC).", "r²SCAN single point with independent-particle optics (18 atoms, 147 k-points, 1 k-point for the optics, 41 empty bands, spin-polarised): 35 s on 16 vCPUs (Intel Xeon).", "Together these used 58 vCPU-minutes."]}}